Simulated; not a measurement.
{"formula": "K3Sr2UO6", "space_group": "C2/m", "property": "electric field gradients and quadrupole couplings", "method": {"name": "r²SCAN+U (U = 1 eV on uranium)", "program": "dft", "known_error": "In our tests on 74 crystals, none a known magnet or with a U, 83 quadrupole couplings lay typically 10% from the measured ones, but small ones can be far off, and in four salts with nearly degenerate d orbitals Fe's Mössbauer splittings were mostly 1.6 to 3 times too large."}, "notes": ["The gradients are for atoms at rest. Vzz is the tensor's principal value of largest size. A coupling is the size of eQVzz/h, for the isotope's tabulated quadrupole moment Q (Stone, IAEA, INDC(NDS)-0833, 2021). A site's number counts its element's sites in the structure's order.", "Spin–orbit coupling is left out, which can move the gradients at and beside U. In our tests it moved some heavy elements' by next to nothing, and Bi's in Bi₂Se₃ by over half.", "The gradients are those of the magnetic state, whose order, uneven filling of the orbitals or slight distortion can give a site a gradient or an asymmetry that the structure's symmetry forbids. Where it makes a site's atoms differ, the largest is given. An NQR line leaves out the hyperfine field of that order, which would split it.", "The remaining notes are on the crystal's structure and ground state.", "The ground state's moments on uranium are the spins alone, without the orbital moments that spin–orbit coupling brings. The real moments on uranium, and their order, may be quite different, or they may vanish.", "In our tests on UO₂, CeO₂ and CeF₃, the gap in r²SCAN+U was about 1 to 3 eV too narrow (against the measured gaps in Chen and Kaltsoyannis, J. Phys. Chem. C 126, 11426, 2022; Lukens et al., Chemical Science, 2023; and Itoh et al., Journal of Luminescence, 2009).", "With spin–orbit coupling a gap in r²SCAN+U is usually too narrow, so it needn't be nearer the real one than the gap without.", "r²SCAN+U can choose the wrong magnetic order, or give one to a crystal that really has none."], "caution": "The crystal's structure or ground state is in some doubt; see the notes after the results.", "values": {"sites": {"K1": {"Vzz_1e21_V_per_m2": -4.54, "asymmetry": 0.39, "Vzz_axis": "at 36° to its shortest bond (to O)", "isotope": "39K", "quadrupole_coupling_size_MHz": 6.62, "highest_NQR_line_MHz": 3.39}, "K2": {"Vzz_1e21_V_per_m2": -3.24, "asymmetry": 0.17, "Vzz_axis": "along c", "isotope": "39K", "quadrupole_coupling_size_MHz": 4.73, "highest_NQR_line_MHz": 2.38}, "Sr": {"Vzz_1e21_V_per_m2": 8.24, "asymmetry": 0.03, "isotope": "87Sr", "quadrupole_coupling_size_MHz": 60.8, "highest_NQR_line_MHz": 10.1}, "U": {"Vzz_1e21_V_per_m2": null}, "O1": {"Vzz_1e21_V_per_m2": 0.82, "asymmetry": 0.26, "isotope": "17O", "quadrupole_coupling_size_MHz": 0.511, "highest_NQR_line_MHz": 0.151}, "O2": {"Vzz_1e21_V_per_m2": 0.88, "asymmetry": 0.16, "isotope": "17O", "quadrupole_coupling_size_MHz": 0.545, "highest_NQR_line_MHz": 0.163}}}, "structure": {"cell": {"a": 6.284, "b": 10.876, "c": 6.536, "beta": 108.84}, "sites": [["K", "2a", 0, 0, 0], ["K", "4g", 0, 0.3328, 0], ["Sr", "4h", 0, 0.1667, 0.5], ["U", "2d", 0, 0.5, 0.5], ["O", "4i", 0.2735, 0, 0.6921], ["O", "8j", 0.2107, 0.3541, 0.6942]], "relaxed_in": "r²SCAN+U (U = 1 eV on uranium)", "starting_structure": "a calculated one from the Alexandria database"}, "ground_state": {"method": "r²SCAN+U", "program": "dft", "energy_above_hull_meV_per_atom": 0, "magnetic_order": "ferromagnetic", "kind_of_order_is_decided_in_this_method": false}, "notes_on_the_results": {"notes": ["In 10²¹ V/m², Vzz comes out as +22.5 (asymmetry 0.07) at U. That isn't given as a value, since the f shell may be partly filled, and this calculation can't be relied on for which of its orbitals are filled.", "The remaining notes are on the crystal's structure and ground state.", "The magnetic order is undecided, since the lowest states are too close to rank with confidence.", "The gap depends on the order: in r²SCAN+U and on the same k-points, another state, with opposed spins and no net moment, has a gap that is 0.09 eV wider.", "The electrons with a U may settle in several states, and this is the lowest that a search found in this cell."]}, "run_times": {"this_property": ["r²SCAN+U single point with electric field gradients (12 atoms, 192 k-points, spin-polarised): 20 s on 16 vCPUs (Intel Xeon)."]}}